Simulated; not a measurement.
{"formula": "Pb2HgCrO6", "space_group": "P-1", "property": "effective masses", "method": {"name": "r²SCAN+rVV10 without spin–orbit coupling or phonons, as the bare bands' conductivity masses, averaged over each edge's carriers at 300 K", "program": "The DFT code and BoltzTraP2 26.3.1"}, "notes": ["A carrier's mass is the harmonic mean over directions.", "The distance to the next band is the least at one k-point, among the states within 0.1 eV of the edge.", "Coordinates of k are in the reciprocal axes of the conventional cell.", "The remaining notes are on the crystal's structure and ground state.", "The gap in r²SCAN+rVV10 is typically 20 to 30% too narrow, by our tests."], "caution": "Some of these results are doubtful; see the notes after them.", "structure": {"cell": {"a": 6.474, "b": 7.152, "c": 7.609, "alpha": 91.83, "beta": 92.36, "gamma": 111.58}, "sites": [["Pb", "2i", 0.1787, 0.2487, 0.3932], ["Pb", "2i", 0.221, 0.2453, 0.8657], ["Hg", "2i", 0.3134, 0.7999, 0.3669], ["Cr", "2i", 0.2995, 0.7351, 0.8519], ["O", "2i", 0.0537, 0.8906, 0.3678], ["O", "2i", 0.1622, 0.8898, 0.8701], ["O", "2i", 0.1584, 0.5501, 0.7097], ["O", "2i", 0.326, 0.6379, 0.0395], ["O", "2i", 0.4181, 0.2735, 0.625], ["O", "2i", 0.45, 0.1482, 0.2163]], "relaxed_in": "r²SCAN+rVV10", "starting_structure": "a measured one from the Crystallography Open Database"}, "values": {"electron_mass_mₑ": 3.4, "electron_masses_by_direction_mₑ": {"at 9° from b": 1.6, "at 19° from the normal to the bc plane": 7.5, "at 17° from c": 10}, "electron_mass_within_layers_mₑ": 2.6, "electron_density_of_states_mass_mₑ": 7.5, "effective_density_of_conduction_states_at_300_K_per_cm3": 5.2e+20, "conduction_bottom_at": "near k = (0.38, −0.51, 0.29)", "distance_to_the_next_conduction_band_eV": 0.02, "hole_mass_mₑ": 2.8, "hole_masses_by_direction_mₑ": {"at 15° from c": 1.9, "at 5° from a": 2.5, "at 15° from the normal to the ac plane": 7.1}, "hole_mass_within_layers_mₑ": 3.5, "hole_density_of_states_mass_mₑ": 3.0, "effective_density_of_valence_states_at_300_K_per_cm3": 1.3e+20, "valence_top_at": "zone-boundary point k = (0.5, −0.5, 0)", "distance_to_the_next_valence_band_eV": 0.11}, "ground_state": {"method": "r²SCAN+rVV10", "program": "dft", "energy_above_hull_meV_per_atom": 0, "magnetic_order": "none"}, "notes_on_the_results": {"on_the_method": {"known_error": "We have no test on bands as narrow as its electrons', whose masses depend strongly on the functional, and whose real carriers often hop as small polarons, while in our tests the holes' masses of nine semiconductors were 13% off HSE06's."}}, "run_times": {"this_property": ["r²SCAN+rVV10 single point with band energies, 6 runs (20 atoms, 36 k-points): from 8 s (bands at 1 k-point) to 30 s (bands at 320 k-points) on 16 vCPUs (AMD EPYC), summing to 2.1 min.", "BoltzTraP2, band interpolation and Boltzmann transport (20 atoms, 7 bands, 610 irreducible k-points): 12 s on 4 vCPUs (AMD EPYC).", "Together these used 35 vCPU-minutes."]}}